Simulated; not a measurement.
{"formula": "Zn2Sn3O8", "space_group": "P6_3mc", "property": "lattice thermal conductivity", "of": {"temperature_K": 600}, "method": {"name": "the phonons' Boltzmann equation with three-phonon, four-phonon and isotope scattering, and wave-like tunnelling between branches, on forces from r²SCAN", "program": "The DFT code, phono3py 4.13 and FourPhonon 1.3, with our own scripts for the force constants", "known_error": "In our test of r²SCAN near 300 K on 44 crystals that are bonded in three dimensions, it lay typically 13% above single crystals' measured values and 50% above polycrystals', and one in ten was off by a factor of 2."}, "notes": ["The crystal is taken as perfectly ordered, and any mixing of its elements on one kind of site, as in a solid solution, would usually lower the conductivity, and greatly if their masses differ widely.", "The conductivity is a mean over directions, for the perfect lattice as it is at 0 K, whether or not that survives to this temperature.", "The force constants were fitted to the forces in 54 randomly displaced supercells, with Born charges found by perturbation theory with r²SCAN.", "The strongest bonds set the cubic forces' share, which says little of a loosely held atom.", "The carriers' medians are weighted by the heat that each mode carries, and that of the free path needn't be the product of the other two. These medians follow whichever modes still carry the heat, so more scattering can raise them.", "Branches are counted from the lowest at each wavevector.", "The phonons' mesh has 245 wavevectors, and a listed mode's share of the heat is that of all its equivalent wavevectors together. The modes nearest Γ also stand for the longer waves that the mesh misses, so their shares, and those of the lowest frequencies, depend on the mesh.", "Tunnelling between branches is in the conductivity, and is left out of the shares of the heat and of the medians.", "An element's sites are numbered in the order in which the structure lists them.", "Wavevectors q are in the reciprocal axes of the conventional cell.", "The values leave out spin–orbit coupling.", "The remaining notes are on the crystal's structure and ground state.", "The gap of an oxide of Zn, Cd, In or tetravalent Sn in r²SCAN is often half the real one."], "caution": "The crystal's structure or ground state is in some doubt; see the notes after the results.", "structure": {"cell": {"a": 6.249, "c": 9.31}, "sites": [["Zn", "2b", "1/3", "2/3", 0], ["Zn", "2b", "1/3", "2/3", 0.3648], ["Sn", "6c", 0.1641, 0.8359, 0.6609], ["O", "2a", 0, 0, 0.0473], ["O", "2b", "1/3", "2/3", 0.7789], ["O", "6c", 0.1661, 0.8339, 0.267], ["O", "6c", 0.484, 0.516, 0.5357]], "relaxed_in": "r²SCAN", "starting_structure": "a calculated one from the Materials Project"}, "values": {"conductivity_W_per_m_K": 3.8, "conductivity_by_axis_W_per_m_K": {"a": 4.5, "b": 4.5, "c": 2.6}, "isotopically_pure_conductivity_W_per_m_K": 3.8, "conductivity_in_100_nm_grains_W_per_m_K": 3.0, "conductivity_by_axis_within_one_100_nm_grain_W_per_m_K": {"a": 3.5, "b": 3.5, "c": 1.8}, "frequency_below_which_heat_is_carried_in_100_nm_grains_cm-1": {"50%": 65, "90%": 205}, "percent_of_heat_by_the_lowest_three_branches_in_100_nm_grains": 54, "lattice_thermal_diffusivity_mm2_per_s": 1.2, "isochoric_heat_capacity_MJ_per_m3_K": 3.18, "heat_carriers": {"median_free_path_nm": 27, "median_speed_km_per_s": 3.0, "median_lifetime_ps": 7.2, "percent_of_heat_capacity_that_carries_half_the_heat": 0.52}, "frequency_below_which_heat_is_carried_cm-1": {"50%": 60, "90%": 181}, "percent_of_heat_by_frequency_cm-1": {"0 to 50": 31, "50 to 75": 39, "75 to 100": 9, "100 to 125": 7, "125 to 150": 1, "150 to 175": 2, "175 to 200": 2, "200 to 225": 1, "225 to 250": 2, "over 250": 5}, "percent_of_heat_by_branch": {"1": 20, "2": 25, "3": 17, "4": 11, "5": 4, "6": 3, "7 to 78": 20}, "modes_that_carry_the_most_heat": [{"branch": 3, "at": "q = (1/7, 0, 0)", "equivalent_wavevectors": 6, "frequency_cm-1": 60, "speed_km_per_s": 6.6, "lifetime_ps": 11, "percent_of_heat": 9.2}, {"branch": 4, "at": "q = (1/7, 0, 1/5)", "equivalent_wavevectors": 12, "frequency_cm-1": 65, "speed_km_per_s": 6.0, "lifetime_ps": 6.8, "percent_of_heat": 7.6}, {"branch": 1, "at": "q = (1/7, 0, 1/5)", "equivalent_wavevectors": 12, "frequency_cm-1": 33, "speed_km_per_s": 3.0, "lifetime_ps": 23, "percent_of_heat": 6.6}, {"branch": 2, "at": "q = (1/7, 0, 0)", "equivalent_wavevectors": 6, "frequency_cm-1": 32, "speed_km_per_s": 3.5, "lifetime_ps": 26, "percent_of_heat": 6.0}, {"branch": 2, "at": "q = (1/7, 0, 1/5)", "equivalent_wavevectors": 12, "frequency_cm-1": 35, "speed_km_per_s": 3.3, "lifetime_ps": 15, "percent_of_heat": 5.1}, {"branch": 3, "at": "q = (0, 0, 1/5)", "equivalent_wavevectors": 2, "frequency_cm-1": 35, "speed_km_per_s": 4.8, "lifetime_ps": 30, "percent_of_heat": 3.7}, {"branch": 2, "at": "q = (1/7, 0, 2/5)", "equivalent_wavevectors": 12, "frequency_cm-1": 51, "speed_km_per_s": 2.9, "lifetime_ps": 14, "percent_of_heat": 3.0}, {"branch": 2, "at": "q = (1/7, 1/7, 1/5)", "equivalent_wavevectors": 12, "frequency_cm-1": 59, "speed_km_per_s": 3.5, "lifetime_ps": 9.0, "percent_of_heat": 2.8}], "heat_capacity_weighted_anharmonic_linewidth_percent_of_frequency": 3.6, "cubic_forces_at_classical_thermal_displacements_percent_of_harmonic": 21, "four_phonon_percent_of_heat_carrying_phonons_scattering": 14, "tunnelling_percent_of_conductivity": 16}, "ground_state": {"method": "r²SCAN", "program": "dft", "energy_above_hull_meV_per_atom": 84, "magnetic_order": "none"}, "notes_on_the_results": {"notes": ["The conductivity would be 15% higher without four-phonon scattering, and unchanged in the relaxation-time approximation.", "Our own correction for the longest sound waves, which phono3py's mesh samples poorly, gives 15% of the conductivity.", "The grains' walls are taken to scatter every phonon. The conductivity in grains includes 0.63 W/(m K) of tunnelling, which was calculated again with the walls' scattering added to the modes' widths. The values by axis within one grain include tunnelling.", "Tunnelling isn't calculated again for the mean values without four-phonon scattering and with one isotope of each element, but is held at 0.63 W/(m K).", "By the fitted force constants, the lowest optical mode at Γ is 56 cm⁻¹, moving the atoms mostly perpendicular to c, with 64% of its kinetic energy on Sn, 18% on O and 17% on Zn; and the lowest mode of the waves that double the cell, at A, is 37 cm⁻¹, moving the atoms mostly perpendicular to c, with 60% of its kinetic energy on Sn, 21% on Zn (11% on Zn1 and 10% on Zn2) and 19% on O. Under 40 cm⁻¹ the fit can be off by tens of cm⁻¹, and can hide a weak instability. A mode can be low because its atoms are heavy, so these shares needn't show which atom is held most loosely.", "A separate calculation of its harmonic spectrum, by frozen waves, found no imaginary mode at its own wavevectors.", "The remaining notes are on the crystal's structure and ground state.", "Learned potentials relaxed some other structures of this formula and put them higher, and DFT didn't calculate them, so one may still be lower."]}, "run_times": {"this_property": ["Drawing of randomly displaced supercells: 2 s on 4 vCPUs (AMD EPYC).", "r²SCAN single point, 58 runs: from 8 s (78 atoms, 4 k-points) to 34 s (130 atoms, 6 k-points) on 16 vCPUs (AMD EPYC), summing to 16 min.", "r²SCAN DFPT permittivity and Born charges with their ground state (26 atoms, 75 k-points, further k-points of its own for the field's response): 32 s on 16 vCPUs (AMD EPYC).", "phono3py and FourPhonon, phonon Boltzmann transport with three-phonon scattering and randomly sampled four-phonon processes, after a fit of force constants to given forces (26 atoms, 245 three-phonon q-points): 4.1 min on 16 vCPUs (Intel Xeon).", "Together these used 5.6 vCPU-hours."]}}